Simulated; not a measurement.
{"formula": "LiSn2SeS3", "space_group": "R-3m", "property": "Bader charges", "method": {"name": "r²SCAN, with Bader's analysis of the density", "program": "our DFT code", "known_error": "In our tests on over 100 crystals, our DFT code's and VASP's mean charges of an element differed by 0.01 e in the median, and by about 0.3 e at most, in perchlorates, where our DFT code's match a calculation with all the electrons."}, "notes": ["Sites are numbered by element in the order of the structure's list, and are given only where an element's atoms differ by 0.05 e or more.", "A Bader charge is not an oxidation state: in a salt it's usually smaller, and in an alloy it also counts how the atoms share the space.", "Our own script averages the atoms' charges, and gives any maximum of the density on a bond between two like atoms of a non-metal or metalloid to those atoms.", "Electrons between the atoms, as in an electride, count as an atom's unless the density has a maximum there.", "The values leave out spin–orbit coupling."], "structure": {"cell": {"a": 7.66, "c": 19.32}, "sites": [["Li", "6c", 0, 0, 0.3918], ["Sn", "3a", 0, 0, 0], ["Sn", "9d", 0.5, 0, 0.5], ["Se", "6c", 0, 0, 0.2505], ["S", "18h", 0.1595, 0.8405, 0.0928]], "relaxed_in": "r²SCAN", "starting_structure": "a calculated one from the Alexandria database"}, "values": {"mean_charges_e": {"Li": 0.89, "Sn": 1.48, "Se": -0.83, "S": -1.01}, "charges_of_unlike_sites_e": {"Sn1": 1.25, "Sn2": 1.55}, "mean_basin_volumes_Å3": {"Li": 3.8, "Sn": 16.8, "Se": 35.1, "S": 30.4}}, "ground_state": {"method": "r²SCAN", "program": "our DFT code", "energy_above_hull_meV_per_atom": 48, "magnetic_order": "none"}, "run_times": {"this_property": ["Our DFT code, r²SCAN single point with Bader charges (14 atoms, 7×7×7 k-mesh): 16 s on 16 vCPUs (Intel Xeon)."]}}